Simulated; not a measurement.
{"formula": "Y3RhPt2Ga2Sn", "space_group": "Amm2", "property": "relaxed structure and formation energy", "method": {"name": "r²SCAN", "program": "dft", "known_error": "On alloys and other crystals with few anions or none in our tests, it missed measured formation enthalpies by 0.05 eV per atom and volumes by 1.5% on average. Its competing phases and elements may have used any of our builds. Put on one zero, their energies agreed within 0.13 meV per atom in nine of ten, but about one magnetic run in fifty ended in another state."}, "notes": ["A learned potential took the relaxation's first steps, and DFT finished it. No distortion of lower symmetry was looked for, except any that an order of spins or orbitals brings, so the crystal may be unstable against one.", "The values with spin–orbit coupling rest on a further run, with no atom moved. All the others leave it out.", "The hull is built from a list of measured and predicted phases of these elements, in the same method. Most of those were relaxed by a learned potential and then loosely by DFT, which in a few left the potential's cell as it was.", "In our tests the cohesive energies of 22 transition metals missed by 0.4 eV per atom on average, and a compound carries its elements' errors in proportion.", "The states at the Fermi level are averaged over about 0.1 eV.", "A label such as Y1 counts that element's sites, in the structure's order.", "Our list of phases has no other structure of this formula, so none was compared.", "r²SCAN puts grey tin, the reference for Sn, about 0.1 eV per atom too far below white tin, the metal (against the real difference in Mehl et al., arXiv:2010.07168). So a metal's formation energy can be about 0.1 eV too high for each Sn atom, as our fit to measured intermetallics also finds, with a wide scatter. That changes its energy above the hull only where elemental Sn is a competing phase."], "structure": {"cell": {"a": 3.757, "b": 12.857, "c": 7.469}, "sites": [["Y", "2a", 0, 0, 0], ["Y", "4d", 0, 0.2078, 0.4006], ["Rh", "2a", 0, 0, 0.6178], ["Pt", "4e", 0.5, 0.1682, 0.1022], ["Ga", "4e", 0.5, 0.1277, 0.7293], ["Sn", "2b", 0.5, 0, 0.3544]], "relaxed_in": "r²SCAN", "before_relaxation": {"source": "a calculated one from the Open Quantum Materials Database", "space_group": "Amm2", "cell": {"a": 3.766, "b": 12.962, "c": 7.53}, "sites": [["Y", "2a", 0, 0, 0], ["Y", "4d", 0, 0.2065, 0.4044], ["Rh", "2a", 0, 0, 0.6176], ["Pt", "4e", 0.5, 0.1685, 0.1035], ["Ga", "4e", 0.5, 0.1284, 0.7336], ["Sn", "2b", 0.5, 0, 0.3524]]}}, "values": {"formation_energy_eV_per_atom": -1.104, "energy_above_hull_meV_per_atom": 22, "cohesive_energy_eV_per_atom": 5.34, "band_gap_eV": 0.0, "states_at_fermi_level_per_eV_per_atom": 0.66, "unenhanced_sommerfeld_coefficient_mJ_per_K2_per_mol_of_atoms": 1.56, "density_g_per_cm3": 9.37, "volume_Å3_per_atom": 20.04, "magnetic_order": "none", "formation_energy_with_spin_orbit_eV_per_atom": -1.096, "band_gap_with_spin_orbit_eV": 0.0, "states_at_fermi_level_with_spin_orbit_per_eV_per_atom": 0.57, "dimensions_of_bonding": 3, "is_polar": true, "nearest_neighbours_Å": {"Rh–Ga": 2.63, "Rh–Sn": 2.72, "Pt–Ga": 2.79, "Y–Rh": 2.85, "Y–Pt": 2.89}, "neighbours": {"Y1": "1 Rh at 2.85 Å, 4 Pt at 2.96 Å, 4 Ga at 3.21 Å and 2 Sn at 3.25 Å", "Y2": "4 Pt (2 at 2.89 and 2 at 2.96 Å), 4 Ga (2 at 3.10 and 2 at 3.26 Å), 1 Rh at 3.13 Å and 2 Sn at 3.28 Å", "Rh": "4 Ga at 2.63 Å, 2 Sn at 2.72 Å and 3 Y (1 at 2.85 and 2 at 3.13 Å)", "Pt": "2 Ga at 2.79 and 2.83 Å, 1 Sn at 2.87 Å and 6 Y (2 at 2.89 and 4 at 2.96 Å)", "Ga": "2 Rh at 2.63 Å, 2 Pt at 2.79 and 2.83 Å, 6 Y (2 at 3.10, 2 at 3.21 and 2 at 3.26 Å) and 1 Sn at 3.25 Å", "Sn": "2 Rh at 2.72 Å, 2 Pt at 2.87 Å, 6 Y (2 at 3.25 and 4 at 3.28 Å) and 2 Ga at 3.25 Å"}, "shortest_distances_of_other_pairs_Å": {"Ga–Ga": 3.28, "Y–Y": 3.76, "Rh–Rh": 3.76, "Pt–Pt": 3.76, "Sn–Sn": 3.76}, "lowest_mixture_of_other_formulas": [{"formula": "Y2RhPtGa2", "space_group": "Pmn2_1", "share_of_atoms": 0.444, "formation_energy_eV_per_atom": -1.073, "structure_is_from": "our own calculations"}, {"formula": "Y3RhPt2Sn3", "space_group": "P-62m", "share_of_atoms": 0.333, "formation_energy_eV_per_atom": -1.144, "structure_is_from": "OQMD"}, {"formula": "YPtGa", "space_group": "Pnma", "share_of_atoms": 0.222, "formation_energy_eV_per_atom": -1.203, "structure_is_from": "the Materials Project"}], "energy_above_that_mixture_meV_per_atom": 22}, "notes_on_the_results": {"notes": ["The formation energy is relative to hcp Y (ferromagnetic in r²SCAN, unlike the real metal; the moments lower that metal by about 40 meV per Y atom), fcc Rh, fcc Pt, α-Ga and grey Sn.", "No lower state came from starting with parallel spins."]}, "run_times": {"relaxation_and_ground_state": ["The learned potential PET-MAD, first guess at the structure, which DFT may not use (9 atoms): 15 s on 4 vCPUs (AMD EPYC).", "r²SCAN single point, 5 runs (9 atoms): from 11 s (168 k-points, light settings) to 35 s (480 k-points) on 4 vCPUs (AMD EPYC), summing to 2.0 min.", "r²SCAN relaxation, 2 runs (9 atoms): 16 s (224 k-points, 6 steps) and 18 s (480 k-points, 5 steps) on 16 vCPUs (AMD EPYC).", "r²SCAN single point with band energies (9 atoms, 256 k-points, bands at 217 k-points): 16 s on 16 vCPUs (AMD EPYC).", "r²SCAN single point with density of states (9 atoms, 128 k-points, 1,024-point k-mesh for the density of states): 15 s on 16 vCPUs (AMD EPYC).", "r²SCAN+SOC single point with density of states (9 atoms, 128 k-points, 1,024-point k-mesh for the density of states): 53 s on 16 vCPUs (AMD EPYC).", "Together these used 40 vCPU-minutes."]}}